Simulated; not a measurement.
{"formula": "Rb2SnBr2Cl2", "space_group": "I4/mmm", "property": "Mössbauer parameters", "of": {"nucleus": "119Sn"}, "method": {"name": "r²SCAN+rVV10", "program": "dft", "known_error": "In our tests its isomer shifts missed 27 measured ones by 0.12 mm/s on average, and its splittings were typically a quarter off, and too large for tin(II)."}, "notes": ["The parameters are for atoms at rest. Velocities are for the γ ray of 23.87 keV. The splitting has the sign of eQVzz, for the excited level's tabulated quadrupole moment Q of −132 mb (Stone, IAEA, INDC(NDS)-0833, 2021).", "The isomer shift is against CaSnO₃ or SnO₂, from the density at the nucleus by a straight line that is fitted to the measured shifts of 27 sites. How well it ranks similar crystals hasn't been tested.", "Spin–orbit coupling is left out, which can move the gradients at and beside Sn. In our tests it moved some heavy elements' by next to nothing, and Bi's in Bi₂Se₃ by over half.", "The remaining notes are on the crystal's structure and ground state.", "The gap of a halide in r²SCAN+rVV10 is typically 25 to 35% too narrow, by our tests.", "With spin–orbit coupling a gap in r²SCAN+rVV10 is usually too narrow, so it needn't be nearer the real one than the gap without."], "structure": {"cell": {"a": 5.456, "c": 17.214}, "sites": [["Rb", "4e", 0, 0, 0.3653], ["Sn", "2a", 0, 0, 0], ["Br", "4e", 0, 0, 0.1705], ["Cl", "4c", 0, 0.5, 0]], "relaxed_in": "r²SCAN+rVV10", "starting_structure": "a calculated one from the Open Quantum Materials Database"}, "values": {"sites": {"Sn": {"isomer_shift_mm_per_s": 4.21, "quadrupole_splitting_mm_per_s": 0.12, "Vzz_1e21_V_per_m2": -1.45, "asymmetry": 0, "Vzz_axis": "along c (towards a neighbouring Br)"}}}, "ground_state": {"method": "r²SCAN+rVV10", "program": "dft", "energy_above_hull_meV_per_atom": 54, "magnetic_order": "none"}, "notes_on_the_results": {"notes": ["By Löwdin's projections, Sn's valence shell holds 1.91 s and 1.49 p electrons, of which the p orbital along the axis of Vzz holds 0.52 electrons, and the two across it 0.48 each on average. These counts move charge from anions to cations, so they compare only between sites with like neighbours, and to about 0.03 electron. In our tests an imbalance of under 0.2 electron followed the gradient poorly. In a few test crystals an s electron was worth about +3.6 mm/s of shift, and a p electron −0.4."]}, "run_times": {"this_property": ["r²SCAN+rVV10 single point with electric field gradients (7 atoms, 147 k-points): 17 s on 4 vCPUs (Intel Xeon).", "r²SCAN+rVV10 single point (7 atoms, 147 k-points): 13 s on 4 vCPUs (Intel Xeon).", "Together these used 2.0 vCPU-minutes."]}}